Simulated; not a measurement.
{"material": "amorphous Al₂O₃ on Ge", "family": "amorphous insulators on silicon, germanium and other cubic channels", "design": {"channel": "Ge", "host": "Al", "guest": "Al", "share": 0.3, "nitrogen": 0}, "what": "band alignment of amorphous Al₂O₃ and Ge(001), as the mean of 10 stacks", "method": "A stack is periodic, with two abrupt interfaces on Ge(001), and has no native oxide, interlayer or hydrogen. No fixed charge is added. The insulator has just enough extra anions to take the electrons of the faces' cut bonds. The insulator was melted and quenched between the faces by the learned potential PET-MAD, with every mass set to 25 u, under restraints that keep the channel whole, its back bonds free of anions, the anions apart and the film unpolarised. Then r²SCAN relaxed it for up to about eight steps at one k-point, with the channel's inner planes held, and lined up the two sides by the potentials at their atoms. The insulator's edges are medians over 6 cells of the glass alone, which PET-MAD quenched and r²SCAN relaxed. They are from PBE0 with 1/ε∞ of exact exchange, in one snapshot of PET-MAD's zero-point and 300 K vibrations. The channel's edges are HSE06's at r²SCAN's lattice, with the valence edge raised as spin–orbit coupling raises r²SCAN's. The code is our DFT code, but for the channel's lattice and spin–orbit shift and the glass's ε∞, which are VASP's. VASP is version 6.6.1, in our patched build r9 for the channel, and our patched build r10 for the permittivity. Stacks and cells of the glass are tested by their structures, with limits of our own, and those that fail are left out of the means. A stack fails if no chain of bonds leads through its insulator, if it holds a molecule of N₂, or if it partly crystallised. A cell of the glass fails for either of the last two reasons, and also counts as partly crystallised if neighbouring cations' bond-order vectors q₆ overlap by over 0.5 on average. One with a bond between two anions is also run in r²SCAN on 2×2×2 k-points, and fails unless it has a gap of at least 0.5 eV there. Any that fail several tests are counted under only one. The method's own check against measurements was made without these tests. PET-MAD gives forces in two ways, as the gradient of its energy and by a quicker direct prediction, which needn't agree with it. The glass alone was quenched with the gradient. The stacks, and the glasses in the method's own check against measurements, were quenched with the direct forces. On average, the middles of the stacks' films are 93% as dense as the glass. In 1 of the 10 stacks that count, the potential bends inside the channel as if that had lost electrons to the film. The optical permittivity is from r²SCAN in VASP.", "check_against_measurements": {"summary": "This method failed its check, against internal photoemission from one group on 12 channels and photoemission from seven groups on silicon. Between channels, a change in the insulator's conduction edge over the channel's valence edge was 0.68 eV off (root mean square), where 0.5 was allowed and predicting no change gives 0.70. A change of insulator was 0.69 eV off for electrons, against 0.64, and 0.87 for holes, against 0.92. Without silica, both were about twice as far off as predicting no change. Against internal photoemission, the conduction edges of insulators other than silica lay 0.5 eV too low on silicon, on average, and 0.5 eV too high on germanium. Barriers for holes were 0.7 eV too high on average, and Al₂O₃'s and HfO₂'s on silicon 0.9 to 2.3 eV too high. Nine of the alloy channels weren't compared, SiGe among them. The channel's gap, which the barrier for electrons subtracts, is unchecked, as are the density, the permittivity and the bonds.", "properties": {}}, "caveats": ["The potential feels no long-range field, and it sets where the ions near the interface end up, and so the interface's dipole. Melting eight pairs again in r²SCAN moved their mean barriers by up to 0.7 eV, and the standard errors leave that out.", "A stack has a gap if r²SCAN gives it over 0.3 eV at its one k-point. The others are averaged in, and the mean is unsound if they are the majority.", "By our own rule, a cell is partly crystallised if its cations' strongest Bragg peak is over half a perfect crystal's. Glassy ones have 0.15 to 0.4 of it, and some lie between.", "The hybrid's gaps of these glasses can miss those of real films by about 2 eV either way. Silica's is 9.9 eV against a measured 8.9 (Afanas'ev and Stesmans, 2000)."], "against_photoemission": "In this design's mean, the insulator's conduction edge over the channel's valence edge is 0.38 eV above one group's measured value, and the barrier for holes is 0.59 eV above what follows from that group's gap of the insulator.", "percent_of_stacks_with_a_gap": 90.0, "channel_gap_ev": 0.618, "values": {"electron_barrier_ev": 2.613, "hole_barrier_ev": 3.786, "insulator_gap_ev": 7.017, "density_g_cm3": 3.015, "optical_permittivity": 2.713}, "standard_errors_of_sampling": {"electron_barrier_ev": 0.116, "hole_barrier_ev": 0.14, "insulator_gap_ev": 0.082, "density_g_cm3": 0.067, "optical_permittivity": 0.039}, "standard_deviation_between_stacks_ev": 0.364, "with_the_glass_edges_from": {"r2scan": {"electron_barrier_ev": 1.819, "hole_barrier_ev": 1.886}, "hse06": {"electron_barrier_ev": 2.03, "hole_barrier_ev": 2.743}, "dielectric_dependent_pbe0_at_rest": {"electron_barrier_ev": 2.76, "hole_barrier_ev": 3.977}}, "tests_of_the_structures": {"stacks": {"calculated": 10, "passed": 10}, "cells_of_the_glass": {"calculated": 6, "passed": 6}}, "definitions": "The barrier for holes is the channel's valence edge less the insulator's, and that for electrons is the insulator's conduction edge less the channel's. By our own rule, the glass's valence edge passes over one filled level for every 20 anions, which in oxides usually puts it 0.2 to 0.7 eV under the highest, and with nitrogen can put it further. Its conduction edge passes over up to as many empty levels that are spread over fewer than ten atoms.", "run_times": ["r²SCAN and HSE06 on the channel's crystal in our DFT code (8 atoms): 44 s on 16 vCPUs (Intel Xeon).", "melt and quench of the insulator on the channel with PET-MAD, 10 runs (254 atoms): 666 to 2,299 s each on 16 vCPUs (AMD EPYC, Intel Xeon).", "r²SCAN relaxation of the stack in our DFT code, 10 runs (254 atoms): 163 to 1,017 s each on 16 vCPUs (AMD EPYC, Intel Xeon).", "melt, quench and vibrations of the glass with PET-MAD, on its energy's gradient, 6 runs (125 atoms): 4,815 to 4,886 s each on 4 vCPUs (AMD EPYC).", "r²SCAN relaxation of the glass in our DFT code, 6 runs (125 atoms): 53 to 286 s each on 16 vCPUs (AMD EPYC).", "levels of the glass in our DFT code, once with HSE06 and twice with dielectric-dependent PBE0, 6 runs (125 atoms): 140 to 307 s each on 16 vCPUs (AMD EPYC, Intel Xeon)."]}